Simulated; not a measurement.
{"formula": "ZnIn2SnP4", "space_group": "I-42m", "property": "effective masses", "method": {"name": "r²SCAN without spin–orbit coupling or phonons, as the bare bands' conductivity masses, averaged over each edge's carriers at 300 K", "program": "The DFT code and BoltzTraP2 26.3.1", "known_error": "In our tests against HSE06 with spin–orbit coupling, r²SCAN's mean masses were 8% off for the electrons of 12 semiconductors and 13% off for the holes of nine, which were mostly too light."}, "notes": ["A carrier's mass is the harmonic mean over directions.", "The distance to the next band is the least at one k-point, among the states within 0.1 eV of the edge.", "Spin–orbit coupling on its heavy atoms can change the masses markedly.", "Spin–orbit coupling splits a degenerate valence top, and can make the holes' density-of-states mass lighter."], "values": {"electron_mass_mₑ": 0.099, "electron_masses_by_direction_mₑ": {"in the ab plane": 0.096, "along c": 0.11}, "electron_density_of_states_mass_mₑ": 0.093, "effective_density_of_conduction_states_at_300_K_per_cm3": 7.1e+17, "conduction_bottom_at": "Γ", "distance_to_the_next_conduction_band_eV": 0.68, "hole_mass_mₑ": 0.44, "hole_masses_by_direction_mₑ": {"in the ab plane": 0.44, "along c": 0.45}, "hole_density_of_states_mass_mₑ": 1.1, "effective_density_of_valence_states_at_300_K_per_cm3": 3e+19, "valence_top_at": "Γ", "distance_to_the_next_valence_band_eV": 0.0}, "structure": {"cell": {"a": 5.775, "c": 11.588}, "sites": [["Zn", "2a", 0, 0, 0], ["In", "4d", 0, 0.5, 0.25], ["Sn", "2b", 0, 0, 0.5], ["P", "8i", 0.2401, 0.2401, 0.1189]], "relaxed_in": "r²SCAN", "starting_structure": "a calculated one, made by putting other elements into a structure from the Materials Project or the Crystallography Open Database and relaxing it with the learned potential PET-OMat"}, "ground_state": {"method": "r²SCAN", "program": "dft", "energy_above_hull_meV_per_atom": 8, "magnetic_order": "none"}, "notes_on_the_results": {"notes": ["Two bands meet at the valence top.", "The remaining notes are on the crystal's structure and ground state.", "At its size, the gap in r²SCAN is typically 20 to 40% too narrow, by our tests, and can be under half the real one."]}, "run_times": {"this_property": ["r²SCAN single point with band energies, 3 runs (8 atoms, 75 k-points): from 7 s (bands at 1 k-point) to 36 s (bands at 122 k-points) on 4 vCPUs, summing to 52 s.", "r²SCAN single point with band energies, 4 runs (8 atoms, 75 k-points): from 10 s (bands at 251 k-points) to 17 s (bands at 320 k-points) on 16 vCPUs (AMD EPYC), summing to 50 s.", "BoltzTraP2, band interpolation and Boltzmann transport (8 atoms, 4 bands, 627 irreducible k-points): 12 s on 4 vCPUs (Intel Xeon).", "Together these used 18 vCPU-minutes."]}}